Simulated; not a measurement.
{"formula": "V2Rh9Cu", "space_group": "P4/mmm", "property": "optical response and colour of a metal", "method": {"name": "r²SCAN", "program": "dft", "known_error": "In our tests on 21 metals, its reflectance near 633 nm missed the measured one by 4 percentage points in the median, but by 19 to 28 in copper, TiN and AuAl₂, and in an earlier test by 38 in VN."}, "notes": ["The spectrum is that of independent particles, without local fields or spin–orbit coupling. The free electrons' damping isn't calculated, but taken as 0.1 eV. The transitions between bands are smeared by 0.1 eV, and their lifetimes, which would smooth peaks and dips, are left out.", "A reflectance is a flat surface's at normal incidence, and the colour is that of its mirror reflection in daylight. They and ε are means over polarisations. The film is free-standing and has that mean ε, and the sunlight is AM1.5G. The sphere is far smaller than the wavelength, and a value for a range is a mean over photon energy.", "The lowest plasmon is taken as the first energy at which ε₁ rises through zero with an ε₂ under 2, or under 5 if that zero is sharp. The strongest peak of energy loss can lie far higher. Over 8 eV ε₁ often grazes zero, so the plasmon can be many eV wide, and another zero could have counted. Its energy hasn't been tested against measurement."], "values": {"unscreened_plasma_energy_of_free_electrons_eV": 5.09, "least_unscreened_plasma_energy_over_polarisations_eV": 4.31, "polarisation_of_plasmon_and_onset": "across c", "lowest_plasmon_eV": 9.33, "interband_onset_eV": null, "reflectance_percent": {"450 nm": 75, "550 nm": 76, "633 nm": 78, "650 nm": 77}, "permittivity_at_633_nm": {"ε1": -30, "ε2": 51}, "interband_ε2": {"0.5 eV": 110, "0.75 eV": 92, "1 eV": 91, "1.25 eV": 82, "1.5 eV": 72, "2 eV": 48, "3 eV": 20, "5 eV": 5.3}, "plasmonic_quality_−ε1/ε2_at_633_nm": 0.59, "colour_CIELAB": {"L*": 90, "a*": 0, "b*": 1, "C*": 1}, "sunlight_absorbed_by_an_opaque_piece_percent": 24, "daylight_through_a_10_nm_film_percent": 7, "width_of_hyperbolic_range_eV": 0.0, "absorption_of_a_small_sphere_in_water_um2_per_um3": {"400 to 700 nm": 6.2, "700 to 1350 nm": 1.8}, "mean_interband_ε2_from_800_to_2500_nm": 88}, "structure": {"cell": {"a": 3.772, "c": 11.3}, "sites": [["V", "2g", 0, 0, 0.3273], ["Rh", "1c", 0.5, 0.5, 0], ["Rh", "2e", 0, 0.5, 0.5], ["Rh", "2h", 0.5, 0.5, 0.3352], ["Rh", "4i", 0, 0.5, 0.1706], ["Cu", "1a", 0, 0, 0]], "relaxed_in": "r²SCAN", "starting_structure": "a calculated one from the Alexandria database"}, "ground_state": {"method": "r²SCAN", "program": "dft", "energy_above_hull_meV_per_atom": 14, "magnetic_order": "none"}, "notes_on_the_results": {"notes": ["The free electrons' plasma energy is 5.09 eV (5.4 across c and 4.3 along c). The plasmon is given for light polarised across c, where the crystal conducts best. With the transitions between bands, the lowest plasmon lies at 9.33 eV, where that polarisation's ε₁ rises through zero and ε₂, with the free electrons' part, is 1.7.", "For light polarised across c, the ε₂ of the transitions between bands is already over 1 at 0.3 eV, the lowest energy that is looked at, so no onset is given. A clear window, in which it stays under 1 just above the plasmon, is looked for only where the plasmon lies under 5 eV.", "At 633 nm, depending on the polarisation, it reflects 77% across c and 79% along c, a contrast of 2 points.", "The absorption of a small sphere of it in water has no strong, clear peak between 0.5 and 5 eV, but rises to 75 μm² per μm³ by 5 eV. The sphere's plasmon needs ε₁ near −3.5 and a small ε₂.", "From 0.58 eV to 1.10 eV, ε₁ is negative for one polarisation and positive for another. But to count as hyperbolic it has to be larger in size than ε₂ in both, and no such range is 0.05 eV wide. Within that stretch it comes nearest at 0.74 eV, where ε is −13 + 94i across c and 13 + 107i along c."]}, "run_times": {"this_property": ["r²SCAN single point with independent-particle optics (12 atoms, 384 k-points, 192-point k-mesh for the optics, 209 bands, k·p interpolation between the k-points): 3.4 min on 4 vCPUs (AMD EPYC)."]}}